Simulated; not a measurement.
{"formula": "NbO2F", "space_group": "Cc", "property": "elastic stiffness", "method": {"name": "r²SCAN, from the stresses under strains of about 1% with the atoms relaxed, at 0 K", "program": "dft", "known_error": "In our tests of r²SCAN on semiconductors and insulators without moments, the bulk modulus was typically 6% from the measured one (167 crystals), and the shear modulus 4%, mostly too high (57)."}, "notes": ["The constants are the independent ones, in Voigt's notation, with x along a and y in the plane of a and b.", "The first three moduli are a polycrystal's, as Hill's means of Reuss's and Voigt's bounds, and they give the sound speeds and the Debye temperature. The hydrostatic bulk modulus is a single crystal's, in the limit of zero pressure. The minimum conductivity is Cahill's estimate of what vibrations alone would carry in the same solid fully disordered, at high temperature, and isn't the crystal's.", "An elastically stable crystal can still have unstable vibrations.", "The remaining notes are on the crystal's structure and ground state.", "The gap in r²SCAN is typically 20 to 30% too narrow, by our tests."], "caution": "Some of these results are doubtful; see the notes after them.", "structure": {"cell": {"a": 9.389, "b": 5.545, "c": 5.595, "beta": 125.55}, "sites": [["Nb", "4a", 0, 0.2183, 0], ["O", "4a", 0.0391, 0.0274, 0.7668], ["O", "4a", 0.2614, 0.3016, 0.2713], ["F", "4a", 0.4859, 0.0246, 0.7671]], "relaxed_in": "r²SCAN", "starting_structure": "a calculated one from the Materials Project"}, "values": {"bulk_modulus_GPa": 22.9, "shear_modulus_GPa": 42.9, "young_modulus_GPa": 79.2, "poisson_ratio": -0.08, "elastically_stable": true, "elastic_constants_GPa": {"C11": 55.0, "C12": -32.9, "C13": 4.2, "C22": 78.7, "C23": 28.9, "C33": 131, "C44": 55.4, "C55": 37.3, "C66": 69.1, "C15": 14.4, "C25": -17.5, "C35": -5.7, "C46": -25.1}, "density_g_per_cm3": 4.03, "hydrostatic_bulk_modulus_GPa": 16.3, "bulk_modulus_bounds_GPa": [16.3, 29.4], "shear_modulus_bounds_GPa": [35.8, 50.0], "universal_anisotropy_index": 2.8, "bulk_over_shear_modulus": 0.53, "young_moduli_along_x_y_z_GPa": [37.6, 49.9, 114], "linear_compressibilities_along_x_y_z_per_TPa": [34.2, 26.7, 0.63], "longitudinal_sound_speed_km_per_s": 4.46, "transverse_sound_speed_km_per_s": 3.26, "mean_sound_speed_km_per_s": 3.52, "debye_temperature_K": 426, "minimum_lattice_thermal_conductivity_W_per_m_K": 1.0}, "measured": ["Measured on NbO2F (Pm-3m): bulk modulus 24.8 GPa.", "Measured on NbO2F (alloy, Pm-3m): bulk modulus 24.8 GPa (synchrotron X-ray diffraction in a diamond anvil cell).", "Measured on NbO2F (cubic, Pm-3m): density 4 g/cm³ (298 K).", "Measured on NbO2F (Pm-3m): density 4 g/cm³."], "ground_state": {"method": "r²SCAN", "program": "dft", "energy_above_hull_meV_per_atom": 37, "magnetic_order": "none"}, "notes_on_the_results": {"notes": ["The crystal is so anisotropic that its polycrystal's moduli are only a rough guide.", "The remaining notes are on the crystal's structure and ground state.", "The crystal lies 37 meV per atom above another structure of this formula, one from our own calculations in space group P3_121."]}, "run_times": {"this_property": ["r²SCAN relaxation in a fixed cell for the elastic constants, 9 runs (8 atoms, 162 k-points): from 13 s (2 steps) to 2.2 min (7 steps) on 4 vCPUs, summing to 6.7 min."]}}